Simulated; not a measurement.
{"formula": "Ta3VS6", "space_group": "P6_322", "property": "magnetic ground state among collinear orders", "method": {"name": "r²SCAN", "program": "dft", "known_error": "On metals of V to Ni other than oxides and halides in our tests, it told rightly whether a magnet has a net moment or is an antiferromagnet in 82 of 96, made strong magnets' net moments 14% too large on average, and gave moments to 13 of 22 that have no magnetic order. Its competing phases and elements may have used any of our builds. Put on one zero, their energies agreed within 0.13 meV per atom in nine of ten, but about one magnetic run in fifty ended in another state."}, "notes": ["The moments are spins alone, and a site's is that within a sphere whose radius is about 0.4 of its atom's shortest bond.", "The values with spin–orbit coupling rest on a further run, with no atom moved and the spins started along c. All the others leave it out.", "Plain r²SCAN's moments in the antiferromagnetic metals that we tested were about right where the measured ones are large, but 1 to 2 μB too high where those are about 2 μB or less. Plain r²SCAN also gives moments, small or large, to many metals that have no magnetic order."], "caution": "Some of these results are doubtful; see the notes after them.", "structure": {"cell": {"a": 5.766, "c": 12.261}, "sites": [["Ta", "2a", 0, 0, 0], ["Ta", "4f", "1/3", "2/3", 0.502], ["V", "2c", "1/3", "2/3", 0.25], ["S", "12i", 0.0019, 0.3335, 0.1275]], "relaxed_in": "r²SCAN", "starting_structure": "a calculated one from the Materials Project"}, "values": {"magnetic_order": "antiferromagnetic", "kind_of_order_is_decided_in_this_method": true, "net_moment_μB_per_formula_unit": 0.0, "site_moments_μB": {"V": [1.84, -1.84]}, "with_spin_orbit": {"sizes_of_spin_moments_μB": {"V": 1.85}}, "without_it_on_the_same_k_points": {"sizes_of_spin_moments_μB": {"V": 1.84}}, "list_of_orders": [{"order": "the ground state's order (spins opposed in 2/3 of the V–V pairs at 5.77 Å and 1/3 at 6.98 Å)", "energy_meV_per_magnetic_atom": -4.1}, {"order": "spins opposed in 2/3 of the V–V pairs at 5.77 Å and half at 6.98 Å", "energy_meV_per_magnetic_atom": -3.8}, {"order": "spins opposed in 2/3 of the V–V pairs at 5.77 Å and 2/3 at 6.98 Å", "energy_meV_per_magnetic_atom": -3.5}, {"order": "spins opposed in none of the V–V pairs at 5.77 Å and half at 6.98 Å", "energy_meV_per_magnetic_atom": -1.6}, {"order": "parallel spins", "energy_meV_per_magnetic_atom": 0}]}, "ground_state": {"method": "r²SCAN", "program": "dft", "energy_above_hull_meV_per_atom": 0}, "notes_on_the_results": {"notes": ["By their coarse meshes of k-points, the list's energies can be several meV off.", "Spins are opposed in 2/3 of the V–V pairs at 5.77 Å and in 1/3 at 6.98 Å. The spins form (100) layers 1.7 to 3.3 Å apart, two up and two down.", "This is the lowest state found from seven collinear starts. The list's distances and energies, per V, are from rougher runs with fewer k-points, on the structure relaxed from parallel spins. With the full k-points, and relaxed only where that promised a gain, this state lies 4.3 meV per V below parallel spins. Relaxing this order promised next to no gain, so its structure is the one to which the parallel start relaxed. The list leaves out further states, from −0.9 up.", "The ground state's bands, in r²SCAN, touch or overlap only slightly, and that functional can close a real gap.", "Spin–orbit coupling takes the ground state's density of states at the Fermi level from 0.06 to 0.10 per eV per atom."]}}